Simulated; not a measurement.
{"formula": "Pt6Zn3Ga", "space_group": "P2_1/m", "property": "plasma frequency and Fermi velocity", "method": {"name": "r²SCAN", "program": "The DFT code and BoltzTraP2 26.3.1", "known_error": "In our tests on 28 metals, its plasma frequencies missed the measured ones by 13% in the median and were mostly too high, most of all in the magnets Fe and FeSn, at 1.7 and 2.6 times the measured."}, "notes": ["BoltzTraP2 interpolated the bands from 4097 irreducible k-points. The sums over the Fermi surface are at 300 K, without spin–orbit coupling. The plasma frequency is Drude's, unscreened. All electrons are taken to have one mean free path λ, which isn't calculated. Correlations that make electrons heavier are left out."], "values": {"plasma_frequency_eV": 4.06, "rms_fermi_velocity_1e5_m_per_s": 5.12, "resistivity_times_mean_free_path_1e-16_ohm_m2": 16.7, "lowest_plasma_frequency_eV": 3.15, "highest_plasma_frequency_eV": 4.64, "resistivity_times_mean_free_path_along_best_axis_1e-16_ohm_m2": 13.1, "resistivity_times_mean_free_path_along_worst_axis_1e-16_ohm_m2": 25.0}, "structure": {"cell": {"a": 8.386, "b": 3.972, "c": 8.793, "beta": 94.95}, "sites": [["Pt", "2e", 0.0373, 0.25, 0.3988], ["Pt", "2e", 0.2393, 0.25, 0.9979], ["Pt", "2e", 0.3415, 0.25, 0.3038], ["Pt", "2e", 0.4406, 0.25, 0.6035], ["Pt", "2e", 0.6381, 0.25, 0.1824], ["Pt", "2e", 0.8704, 0.25, 0.805], ["Zn", "2e", 0.1564, 0.25, 0.6981], ["Zn", "2e", 0.7478, 0.25, 0.5058], ["Zn", "2e", 0.945, 0.25, 0.1038], ["Ga", "2e", 0.57, 0.25, 0.8849]], "relaxed_in": "r²SCAN", "starting_structure": "a calculated one from the Alexandria database"}, "ground_state": {"method": "r²SCAN", "program": "dft", "energy_above_hull_meV_per_atom": 45, "magnetic_order": "none"}, "notes_on_the_results": {"notes": ["The plasma frequency is 4.64 eV at 8° from [101], 4.24 along b and 3.15 at 5° from [10−1], with a root mean square of 4.06. On their own k-mesh, these sums have 0.35 states per eV and atom at the Fermi level.", "The resistivity times λ is 13.1 × 10⁻¹⁶ Ω m² at 7° from [101], 15.7 along b and 25.0 at 4° from [10−1], with a harmonic mean of 16.7."]}, "run_times": {"this_property": ["r²SCAN single point with band energies, 16 runs (20 atoms, 150 k-points): from 27 s (bands at 82 k-points) to 4.4 min (bands at 683 k-points) on 16 vCPUs, summing to 20 min.", "BoltzTraP2, band interpolation and Boltzmann transport, 4 runs (20 atoms): from 2 s (8 bands, 82 irreducible k-points) to 10 s (7 bands, 1,452 irreducible k-points) on 4 vCPUs (AMD EPYC), summing to 19 s.", "BoltzTraP2, band interpolation and Boltzmann transport (20 atoms, 8 bands, 4,097 irreducible k-points): 35 s on 32 vCPUs (AMD EPYC).", "Together these used 5.7 vCPU-hours."]}}